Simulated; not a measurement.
{"formula": "MnSb2O4", "space_group": "P4_2/mbc", "property": "lattice thermal conductivity", "of": {"temperature_K": 600}, "method": {"name": "the phonons' Boltzmann equation with three-phonon, four-phonon and isotope scattering but none by spins, and wave-like tunnelling between branches, on forces from r²SCAN+U", "program": "The DFT code, phono3py 4.13 and FourPhonon 1.3, with our own scripts for the force constants", "known_error": "In our test of r²SCAN near 300 K on 7 crystals with such strongly damped phonons, it was typically a factor of 1.4 from the measured value, and mostly too low. None of those was a metal or a magnet, or held hydrogen."}, "notes": ["The crystal is taken as perfectly ordered, and any mixing of its elements on one kind of site, as in a solid solution, would usually lower the conductivity, and greatly if their masses differ widely.", "The conductivity is a mean over directions, for the perfect lattice as it is at 0 K, whether or not that survives to this temperature.", "The force constants were fitted to the forces in 50 randomly displaced supercells, with Born charges found by perturbation theory with PBEsol+U, on the crystal as relaxed in that, with a U of 3.9 eV on Mn.", "The forces are those of the antiferromagnetic state that was calculated, at 0 K. Heat that the spins carry is left out, and so is their scattering of phonons. That scattering would lower the lattice's part, above all where the spins are disordered. In our test at 300 K, MnF₂, MnO and MnTe, and NiO and Fe₂O₃ with a U, came out at 0.7 to 1.4 times their measured conductivities, but Cr₂O₃ at 3.4 times.", "The strongest bonds set the cubic forces' share, which says little of a loosely held atom.", "The carriers' medians are weighted by the heat that each mode carries, and that of the free path needn't be the product of the other two. These medians follow whichever modes still carry the heat, so more scattering can raise them.", "Branches are counted from the lowest at each wavevector.", "The phonons' mesh has 225 wavevectors, and a listed mode's share of the heat is that of all its equivalent wavevectors together. The modes nearest Γ also stand for the longer waves that the mesh misses, so their shares, and those of the lowest frequencies, depend on the mesh. The four-phonon rates are sampled at random, so the lifetime and share of a mode that is scattered mostly that way can be far off.", "Tunnelling between branches is in the conductivity, and is left out of the shares of the heat and of the medians.", "The grains' walls are taken to scatter every phonon. The values by axis within one grain have the bulk crystal's tunnelling.", "An element's sites are numbered in the order in which the structure lists them.", "The heat capacity and the diffusivity too are the vibrations' alone.", "Wavevectors q are in the reciprocal axes of the conventional cell.", "The values leave out spin–orbit coupling.", "The remaining notes are on the crystal's structure and ground state.", "In our tests on oxides of divalent Mn or Ni, the gap in r²SCAN with a U was mostly too narrow, by up to 1.8 eV.", "r²SCAN+U can choose the wrong magnetic order, or give one to a crystal that really has none."], "caution": "Some of these results are doubtful; see the notes after them.", "values": {"conductivity_W_per_m_K": 1.5, "conductivity_by_axis_W_per_m_K": {"a": 1.3, "b": 1.3, "c": 1.8}, "isotopically_pure_conductivity_W_per_m_K": 1.5, "conductivity_in_100_nm_grains_W_per_m_K": 1.3, "conductivity_by_axis_within_one_100_nm_grain_W_per_m_K": {"a": 1.2, "b": 1.2, "c": 1.6}, "frequency_below_which_heat_is_carried_in_100_nm_grains_cm-1": {"50%": 51, "90%": 304}, "percent_of_heat_by_the_lowest_three_branches_in_100_nm_grains": 50, "lattice_thermal_diffusivity_mm2_per_s": 0.62, "isochoric_heat_capacity_MJ_per_m3_K": 2.37, "heat_carriers": {"median_free_path_nm": 6.4, "median_speed_km_per_s": 1.9, "median_lifetime_ps": 3.4, "percent_of_heat_capacity_that_carries_half_the_heat": 1.4}, "frequency_below_which_heat_is_carried_cm-1": {"50%": 41, "90%": 255}, "percent_of_heat_by_frequency_cm-1": {"0 to 50": 55, "50 to 100": 16, "100 to 150": 8, "150 to 200": 7, "200 to 250": 4, "250 to 300": 1, "300 to 350": 3, "350 to 400": 2, "over 400": 4}, "percent_of_heat_by_branch": {"1": 20, "2": 17, "3": 20, "4": 2, "5": 2, "6": 1, "7 to 84": 39}, "modes_that_carry_the_most_heat": [{"branch": 3, "at": "q = (0, 0, 1/9)", "equivalent_wavevectors": 2, "frequency_cm-1": 27, "speed_km_per_s": 4.3, "lifetime_ps": 25, "percent_of_heat": 5.3}, {"branch": 3, "at": "q = (1/5, 0, 0)", "equivalent_wavevectors": 4, "frequency_cm-1": 25, "speed_km_per_s": 3.1, "lifetime_ps": 14, "percent_of_heat": 4.3}, {"branch": 3, "at": "q = (1/5, 0, 1/9)", "equivalent_wavevectors": 8, "frequency_cm-1": 35, "speed_km_per_s": 3.3, "lifetime_ps": 7.5, "percent_of_heat": 4.1}, {"branch": 1, "at": "q = (2/5, 1/5, 1/9)", "equivalent_wavevectors": 16, "frequency_cm-1": 27, "speed_km_per_s": 2.8, "lifetime_ps": 5.7, "percent_of_heat": 3.4}, {"branch": 1, "at": "q = (2/5, 1/5, 0)", "equivalent_wavevectors": 8, "frequency_cm-1": 26, "speed_km_per_s": 3.4, "lifetime_ps": 6.5, "percent_of_heat": 2.8}, {"branch": 1, "at": "q = (1/5, 0, 0)", "equivalent_wavevectors": 4, "frequency_cm-1": 15, "speed_km_per_s": 1.9, "lifetime_ps": 23, "percent_of_heat": 2.6}, {"branch": 2, "at": "q = (1/5, 0, 1/9)", "equivalent_wavevectors": 8, "frequency_cm-1": 23, "speed_km_per_s": 2.2, "lifetime_ps": 9.8, "percent_of_heat": 2.5}, {"branch": 2, "at": "q = (1/5, 0, 0)", "equivalent_wavevectors": 4, "frequency_cm-1": 20, "speed_km_per_s": 2.6, "lifetime_ps": 11, "percent_of_heat": 2.3}], "heat_capacity_weighted_anharmonic_linewidth_percent_of_frequency": 6.2, "cubic_forces_at_classical_thermal_displacements_percent_of_harmonic": 25, "four_phonon_percent_of_heat_carrying_phonons_scattering": 30, "tunnelling_percent_of_conductivity": 32}, "structure": {"cell": {"a": 8.763, "c": 6.007}, "sites": [["Mn", "4d", 0, 0.5, 0.25], ["Sb", "8h", 0.1676, 0.18, 0], ["O", "8g", 0.18, 0.68, 0.25], ["O", "8h", 0.1438, 0.3999, 0]], "relaxed_in": "r²SCAN+U (U = 1.7 eV on Mn)", "starting_structure": "a calculated one from the Materials Project"}, "ground_state": {"method": "r²SCAN+U", "program": "dft", "energy_above_hull_meV_per_atom": 0, "magnetic_order": "antiferromagnetic"}, "notes_on_the_results": {"notes": ["The conductivity would be 36% higher without four-phonon scattering, and 1% lower in the relaxation-time approximation.", "Our own correction for the longest sound waves, which phono3py's mesh samples poorly, gives 8% of the conductivity.", "Tunnelling isn't calculated again for the mean values without four-phonon scattering, with one isotope of each element and in grains, but is held at 0.47 W/(m K).", "By the fitted force constants, the lowest optical mode at Γ is 49 cm⁻¹, moving the atoms mostly perpendicular to c, with 80% of its kinetic energy on Sb and 20% on O (14% on O1); and the lowest mode of the waves that double the cell, at M, is 20 cm⁻¹, moving the atoms mostly perpendicular to c, with 61% of its kinetic energy on Sb, 23% on Mn and 16% on O. Under 40 cm⁻¹ the fit can be off by tens of cm⁻¹, and can hide a weak instability.", "At 600 K its phonons are strongly damped. Heat then also shifts their frequencies, which is left out, and can change the value by a third or more.", "A separate calculation of its harmonic spectrum, by frozen waves, found no imaginary mode at its own wavevectors."]}, "run_times": {"this_property": ["Drawing of randomly displaced supercells: 2 s on 4 vCPUs (AMD EPYC).", "r²SCAN+U single point, 54 runs (spin-polarised): from 36 s (112 atoms, 3 k-points) to 2.8 min (140 atoms, 9 k-points) on 16 vCPUs, summing to 64 min.", "PBEsol+U single point, 2 runs (28 atoms, spin-polarised): 31 s (24 k-points) and 86 s (90 k-points) on 4 vCPUs (AMD EPYC).", "PBEsol+U relaxation (28 atoms, 24 k-points, spin-polarised, 6 steps): 27 s on 16 vCPUs (AMD EPYC).", "PBEsol+U single point with band energies, 2 runs (28 atoms, 90 k-points, spin-polarised): 37 s (bands at 22 k-points) and 63 s (bands at 59 k-points) on 16 vCPUs (AMD EPYC).", "PBEsol+U DFPT permittivity and Born charges with their ground state (28 atoms, 45 k-points, 96-point k-mesh for the field's response in a reduced basis, spin-polarised): 5.8 min on 16 vCPUs (AMD EPYC).", "phono3py and FourPhonon, phonon Boltzmann transport with three-phonon scattering and randomly sampled four-phonon processes, after a fit of force constants to given forces (28 atoms, 225 three-phonon q-points): 6.7 min on 16 vCPUs (AMD EPYC).", "Together these used 21 vCPU-hours."]}}